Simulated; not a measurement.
{"formula": "Y2MgCu16", "space_group": "R3m", "property": "plasma frequency and Fermi velocity", "method": {"name": "r²SCAN", "program": "The DFT code and BoltzTraP2 26.3.1", "known_error": "In our tests on 28 metals, its plasma frequencies missed the measured ones by 13% in the median and were mostly too high, most of all in the magnets Fe and FeSn, at 1.7 and 2.6 times the measured."}, "notes": ["BoltzTraP2 interpolated the bands from 4879 irreducible k-points. The sums over the Fermi surface are at 300 K, without spin–orbit coupling. The plasma frequency is Drude's, unscreened. All electrons are taken to have one mean free path λ, which isn't calculated. Correlations that make electrons heavier are left out."], "structure": {"cell": {"a": 8.503, "c": 12.481}, "sites": [["Y", "3a", 0, 0, 0], ["Y", "3a", 0, 0, 0.3058], ["Mg", "3a", 0, 0, 0.5664], ["Cu", "3a", 0, 0, 0.7657], ["Cu", "9b", 0.1652, 0.8348, 0.1468], ["Cu", "9b", 0.1662, 0.8338, 0.8368], ["Cu", "9b", 0.1686, 0.8314, 0.4923], ["Cu", "18c", -0.0001, 0.2995, 0.6599]], "relaxed_in": "r²SCAN", "starting_structure": "a calculated one from the Alexandria database"}, "values": {"plasma_frequency_eV": 4.59, "rms_fermi_velocity_1e5_m_per_s": 4.78, "resistivity_times_mean_free_path_1e-16_ohm_m2": 12.0, "lowest_plasma_frequency_eV": 4.53, "highest_plasma_frequency_eV": 4.7, "resistivity_times_mean_free_path_along_best_axis_1e-16_ohm_m2": 11.9, "resistivity_times_mean_free_path_along_worst_axis_1e-16_ohm_m2": 12.1}, "ground_state": {"method": "r²SCAN", "program": "dft", "energy_above_hull_meV_per_atom": 18, "magnetic_order": "none"}, "notes_on_the_results": {"notes": ["The plasma frequency is 4.53 eV in the ab plane and 4.70 along c, with a root mean square of 4.59. On their own k-mesh, these sums have 0.48 states per eV and atom at the Fermi level.", "The resistivity times λ is 12.1 × 10⁻¹⁶ Ω m² in the ab plane and 11.9 along c, with a harmonic mean of 12.0."]}, "run_times": {"this_property": ["r²SCAN single point with band energies, 25 runs (19 atoms, 175 k-points): from 25 s (bands at 100 k-points) to 3.1 min (bands at 320 k-points) on 16 vCPUs, summing to 28 min.", "BoltzTraP2, band interpolation and Boltzmann transport, 5 runs (19 atoms, 8 bands): from 3 s (44 irreducible k-points) to 18 s (1,794 irreducible k-points) on 4 vCPUs (AMD EPYC), summing to 34 s.", "BoltzTraP2, band interpolation and Boltzmann transport (19 atoms, 8 bands, 4,879 irreducible k-points): 1.7 min on 32 vCPUs (AMD EPYC).", "Together these used 8.4 vCPU-hours."]}}